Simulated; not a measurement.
{"formula": "Cs3Bi2Br6Cl3", "space_group": "P-3m1", "property": "effective masses", "method": {"name": "r²SCAN+rVV10 without spin–orbit coupling or phonons, as the bare bands' conductivity masses, averaged over each edge's carriers at 300 K", "program": "The DFT code and BoltzTraP2 26.3.1", "known_error": "Without spin–orbit coupling, masses in compounds of Tl, Pb, Bi, Po or At can be far off, and in our tests on two lead chalcogenides were about four times the measured ones or more."}, "notes": ["A carrier's mass is the harmonic mean over directions.", "The distance to the next band is the least at one k-point, among the states within 0.1 eV of the edge.", "Spin–orbit coupling on its heavy atoms can change the masses markedly.", "Coordinates of k are in the reciprocal axes of the conventional cell.", "The remaining notes are on the crystal's structure and ground state.", "Without spin–orbit coupling, the gap in r²SCAN+rVV10 of a compound of Pb, Bi or Po can be far wider than the real one, as it is in PbTe and Bi₂Te₃.", "With spin–orbit coupling a gap in r²SCAN+rVV10 is usually too narrow, so it needn't be nearer the real one than the gap without."], "caution": "Some of these results are doubtful; see the notes after them.", "values": {"electron_mass_mₑ": 0.44, "electron_masses_by_direction_mₑ": {"in the ab plane": 0.36, "along c": 0.78}, "electron_density_of_states_mass_mₑ": 0.45, "effective_density_of_conduction_states_at_300_K_per_cm3": 7.5e+18, "conduction_bottom_at": "Γ", "distance_to_the_next_conduction_band_eV": 0.47, "hole_mass_mₑ": 1.2, "hole_masses_by_direction_mₑ": {"in the ab plane": 2.4, "along c": 0.6}, "hole_density_of_states_mass_mₑ": 3.1, "effective_density_of_valence_states_at_300_K_per_cm3": 1.4e+20, "valence_top_at": "near k = (0.09, 0.09, 0)", "distance_to_the_next_valence_band_eV": 0.53}, "structure": {"cell": {"a": 7.783, "c": 9.575}, "sites": [["Cs", "1a", 0, 0, 0], ["Cs", "2d", "1/3", "2/3", 0.3312], ["Bi", "2d", "1/3", "2/3", 0.8184], ["Br", "6i", 0.1632, 0.8368, 0.664], ["Cl", "3e", 0.5, 0, 0]], "relaxed_in": "r²SCAN+rVV10", "starting_structure": "a calculated one, made by putting other elements into a structure from the Materials Project or the Crystallography Open Database and relaxing it with the learned potential PET-OMat"}, "ground_state": {"method": "r²SCAN+rVV10", "program": "dft", "energy_above_hull_meV_per_atom": 0, "magnetic_order": "none"}, "notes_on_the_results": {"notes": ["With spin–orbit coupling the conduction bottom is at A, so the electrons' masses may differ from these."]}, "run_times": {"this_property": ["r²SCAN+rVV10 single point with band energies, 5 runs (14 atoms, 18 k-points): from 8 s (bands at 20 k-points) to 22 s (bands at 320 k-points) on 16 vCPUs (AMD EPYC), summing to 69 s.", "r²SCAN+rVV10 single point with band energies (14 atoms, 18 k-points, bands at 1 k-point): 7 s on 4 vCPUs (Intel Xeon).", "BoltzTraP2, band interpolation and Boltzmann transport (14 atoms, 5 bands, 299 irreducible k-points): 3 s on 4 vCPUs (Intel Xeon).", "Together these used 19 vCPU-minutes."]}}